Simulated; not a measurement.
{"formula": "MgPd5Zn4", "space_group": "P4/mmm", "property": "plasma frequency and Fermi velocity", "method": {"name": "r²SCAN", "program": "The DFT code and BoltzTraP2 26.3.1", "known_error": "In our tests on 28 metals, its plasma frequencies missed the measured ones by 13% in the median and were mostly too high, most of all in the magnets Fe and FeSn, at 1.7 and 2.6 times the measured."}, "notes": ["BoltzTraP2 interpolated the bands from 366 irreducible k-points. The sums over the Fermi surface are at 300 K, without spin–orbit coupling. The plasma frequency is Drude's, unscreened. All electrons are taken to have one mean free path λ, which isn't calculated. Correlations that make electrons heavier are left out."], "caution": "The crystal's structure or ground state is in some doubt; see the notes after the results.", "values": {"plasma_frequency_eV": 6.73, "rms_fermi_velocity_1e5_m_per_s": 10.7, "resistivity_times_mean_free_path_1e-16_ohm_m2": 12.3, "lowest_plasma_frequency_eV": 6.36, "highest_plasma_frequency_eV": 7.41, "resistivity_times_mean_free_path_along_best_axis_1e-16_ohm_m2": 10.5, "resistivity_times_mean_free_path_along_worst_axis_1e-16_ohm_m2": 13.4}, "structure": {"cell": {"a": 2.923, "c": 16.694}, "sites": [["Mg", "1a", 0, 0, 0], ["Pd", "1d", 0.5, 0.5, 0.5], ["Pd", "2h", 0.5, 0.5, 0.1091], ["Pd", "2h", 0.5, 0.5, 0.304], ["Zn", "2g", 0, 0, 0.2054], ["Zn", "2g", 0, 0, 0.402]], "relaxed_in": "r²SCAN", "starting_structure": "a calculated one from the Alexandria database"}, "ground_state": {"method": "r²SCAN", "program": "dft", "energy_above_hull_meV_per_atom": 7, "magnetic_order": "none"}, "notes_on_the_results": {"notes": ["The plasma frequency is 6.36 eV in the ab plane and 7.41 along c, with a root mean square of 6.73. On their own k-mesh, these sums have 0.22 states per eV and atom at the Fermi level.", "The resistivity times λ is 13.4 × 10⁻¹⁶ Ω m² in the ab plane and 10.5 along c, with a harmonic mean of 12.3.", "The remaining notes are on the crystal's structure and ground state.", "The crystal's relaxation moved far from the starting structure."]}, "run_times": {"this_property": ["r²SCAN single point with band energies (10 atoms, 507 k-points, bands at 63 k-points): 20 s on 4 vCPUs (AMD EPYC).", "r²SCAN single point with band energies, 4 runs (10 atoms, 507 k-points): from 10 s (bands at 156 k-points) to 20 s (bands at 320 k-points) on 16 vCPUs (AMD EPYC), summing to 60 s.", "BoltzTraP2, band interpolation and Boltzmann transport, 3 runs (10 atoms, 10 bands): from 16 s (366 irreducible k-points) to 23 s (63 irreducible k-points) on 4 vCPUs (AMD EPYC), summing to 57 s.", "Together these used 21 vCPU-minutes."]}}